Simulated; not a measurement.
{"formula": "BaHg", "space_group": "Pm-3m", "property": "surface energy and work function", "of": {"face": "(1 0 0)", "terminations": ["Ba, with Hg at 2.08 Å beneath it as cut", "Hg, with Ba at 2.08 Å beneath it as cut"]}, "method": {"name": "r²SCAN on a slab", "program": "dft", "known_error": "In our r²SCAN tests, work functions were 0.2 eV too low on average and up to 0.7 (37 faces of 16 crystals), and five elements' mean surface energies within 21% of measurement; compounds' are untested."}, "notes": ["The surface stress is rough: in our test on one face of a metal, it went from 0.8 to 1.9 N/m with the mesh and the thickness.", "The cut breaks 23.1 Ba–Hg (3.61 Å) and 5.8 Ba–Ba (4.16 Å) bonds per nm², for the two new faces together.", "The slab's two sides differ, so its energy and stress are their means, and any pair of numbers is in the order of the terminations.", "The slab is bare and stoichiometric. A learned potential (PET-OMat) chose its cut and starting positions, from which r²SCAN relaxed it, with its middle held. A reconstruction may have been missed, and no other thickness was tried.", "The values leave out spin–orbit coupling."], "structure": {"cell": {"a": 4.165}, "sites": [["Ba", "1a", 0, 0, 0], ["Hg", "1b", 0.5, 0.5, 0.5]], "relaxed_in": "r²SCAN", "starting_structure": "a calculated one from the Materials Project", "slab": {"atoms": 8, "thickness_A": 16.7, "surface_cell": {"a": 4.16, "b": 4.16, "gamma": 90.0}}}, "values": {"mean_surface_energy_J_per_m2": 0.62, "work_function_eV": [2.56, 3.59], "mean_tensile_surface_stress_averaged_over_directions_N_per_m": -0.1, "outer_atoms_move_out_from_slab_middle_A": [{"Ba": -0.16}, {"Hg": -0.2}]}, "ground_state": {"method": "r²SCAN", "program": "dft", "energy_above_hull_meV_per_atom": 0, "magnetic_order": "none"}, "notes_on_the_results": {"notes": ["Another cut of this face gives 0.61 J/m²."]}, "run_times": {"this_property": ["The learned potential PET-OMat, first guess at the structure, which DFT may not use (2 atoms): 10 s on 4 vCPUs (Intel Xeon).", "The learned potential PET-OMat, screening and relaxations of candidate slabs, 3 runs (at most 112 atoms): from 13 s (1 face) to 49 s (8 faces) on 16 vCPUs (AMD EPYC), summing to 85 s.", "r²SCAN relaxation in a fixed cell (10 atoms, 63 k-points, cell with vacuum, 4 steps): 32 s on 4 vCPUs (Intel Xeon 6975P-C).", "r²SCAN relaxation in a fixed cell, 4 runs (cell with vacuum): from 19 s (8 atoms, 81 k-points, 3 steps) to 94 s (24 atoms, 28 k-points, 5 steps) on 16 vCPUs, summing to 2.6 min.", "r²SCAN single point, 8 runs: from 17 s (2 atoms, 2,704 k-points) to 98 s (4 atoms, 1,620 k-points) on 4 vCPUs, summing to 6.0 min.", "r²SCAN single point, 2 runs (cell with vacuum): 26 s (16 atoms, 91 k-points) and 62 s (24 atoms, 60 k-points) on 16 vCPUs (Intel Xeon).", "Together these used 1.9 vCPU-hours.", "These runs were for 5 cuts of its faces together."]}}